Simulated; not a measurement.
{"formula": "NbPd6Au5", "space_group": "Cmmm", "property": "electric field gradients and quadrupole couplings", "method": {"name": "r²SCAN", "program": "our DFT code", "known_error": "These runs use's own PAW data, which differ from the ground state's."}, "notes": ["The gradients are for atoms at rest. Vzz is the tensor's principal value of largest size. A coupling is the size of eQVzz/h, for the isotope's tabulated quadrupole moment Q (Stone, IAEA, INDC(NDS)-0833, 2021). A site's number counts its element's sites in the structure's order.", "Spin–orbit coupling is left out, which can move the gradients at and beside Au. In our tests it moved some heavy elements' by next to nothing, and Bi's in Bi₂Se₃ by over half."], "caution": "Some of these results are doubtful; see the notes after them.", "values": {"sites": {"Nb": {"Vzz_1e21_V_per_m2": 1.51, "asymmetry": 0.67, "isotope": "93Nb", "quadrupole_coupling_size_MHz": 11.7, "highest_NQR_line_MHz": 1.88}, "Pd1": {"Vzz_1e21_V_per_m2": -7.14, "asymmetry": 0.01, "isotope": "105Pd", "quadrupole_coupling_size_MHz": 114, "highest_NQR_line_MHz": 34.2}, "Pd2": {"Vzz_1e21_V_per_m2": 6.72, "asymmetry": 0.19, "isotope": "105Pd", "quadrupole_coupling_size_MHz": 107, "highest_NQR_line_MHz": 31.9}, "Au1": {"Vzz_1e21_V_per_m2": -5.06, "asymmetry": 0.74, "Vzz_axis": "along b", "isotope": "197Au", "quadrupole_coupling_size_MHz": 67.0, "highest_NQR_line_MHz": 36.4}, "Au2": {"Vzz_1e21_V_per_m2": -8.65, "asymmetry": 0.01, "Vzz_axis": "along c", "isotope": "197Au", "quadrupole_coupling_size_MHz": 114, "highest_NQR_line_MHz": 57.2}, "Au3": {"Vzz_1e21_V_per_m2": -2.88, "asymmetry": 0.62, "Vzz_axis": "along a", "isotope": "197Au", "quadrupole_coupling_size_MHz": 38.1, "highest_NQR_line_MHz": 20.2}}}, "structure": {"cell": {"a": 4.059, "b": 12.223, "c": 7.783}, "sites": [["Nb", "2a", 0, 0, 0], ["Pd", "4l", 0, 0.5, 0.2377], ["Pd", "8n", 0, 0.1622, 0.2444], ["Au", "2d", 0, 0, 0.5], ["Au", "4i", 0, 0.334, 0], ["Au", "4j", 0, 0.334, 0.5]], "relaxed_in": "r²SCAN", "starting_structure": "a calculated one from the Alexandria database"}, "ground_state": {"method": "r²SCAN", "program": "our DFT code", "energy_above_hull_meV_per_atom": 0, "magnetic_order": "none"}, "notes_on_the_results": {"notes": ["By Löwdin's projections in our DFT code, Au1's d orbitals hold 9.75 electrons, and dxy + dx²−y² − (dxz + dyz)/2 − dz² is +0.01, with z along the axis of Vzz; Au2's d orbitals hold 9.64 electrons, and dxy + dx²−y² − (dxz + dyz)/2 − dz² is −0.05, with z along the axis of Vzz; Au3's d orbitals hold 9.75 electrons, and dxy + dx²−y² − (dxz + dyz)/2 − dz² is +0.01, with z along the axis of Vzz. These counts move charge from anions to cations, so they compare only between sites with like neighbours, and to about 0.03 electron. A positive imbalance makes Vzz more positive, but uneven p orbitals, which aren't counted, often outweigh it.", "The gradient at Pd1 and Pd2 is what is left of large parts that cancel. In our repeats of gradients over 0.3 × 10²¹ V/m² that passed our other checks, our DFT code's and VASP's sizes differed by over a quarter at 3 of 36 sites of Pd.", "The gradient at Au1, Au2 and Au3 is less sure than the known error says. Those of linear gold(I) were 11 to 38% too small, and those of square-planar gold(III) up to 1.9 mm/s off, most of all where the measured one is near zero.", "At Nb, Pd1 and Pd2, a coarser mesh of k-points may change the gradient by up to a quarter, or by 0.04 × 10²¹ V/m² where it is small."]}, "run_times": {"this_property": ["Our DFT code, r²SCAN single point with electric field gradients (12 atoms, 960 k-points): 4.2 min on 4 vCPUs (Intel Xeon).", "Our DFT code, r²SCAN single point with electric field gradients on a coarser k-mesh as a check (12 atoms, 480 k-points): 66 s on 4 vCPUs (Intel Xeon).", "Our DFT code, r²SCAN single point (12 atoms, 480 k-points): 20 s on 16 vCPUs (AMD EPYC).", "Together these used 27 vCPU-minutes."]}}